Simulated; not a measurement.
{"step": "CH2OH* → CH2* + OH*", "face": "Ni₂Al₃(10-11)", "about": "Part of a network of reactions for the thermal atomic layer deposition of Ni2Al3 on itself. The slab was cut from the crystal at rev-vdW-DF2's lattice (a = 4.023, c = 4.895 Å), and is 8.5 Å thick, with its lowest 56% of atoms held and Al outermost. In rev-vdW-DF2 it had the lowest surface energy of 27 endings of 9 low-index faces that aren't polar, each in its smallest cell, at chemical potentials midway between those of the film's equilibria with its two neighbouring solids. In rev-vdW-DF2's tests of this slab with Cl, CO and an adatom, a finer k-mesh than the energies' moved an energy of adsorption by up to 0.01 eV (0.9%), a wider cell (where the site was the same) by 0.01 eV (0.9%), and more held layers by 0.04 eV (2.9%), where the percentages are of those energies' mean size.", "method": "Plane-wave PAW DFT in our DFT code. rev-vdW-DF2 made the structures and vibrations, from starts that learned potentials proposed, and r²SCAN+rVV10, optB88-vdW and RPBE are single points on those structures. optB88-vdW is close kin to rev-vdW-DF2, so their agreement shows little, and RPBE has no dispersion, so it binds large fragments too weakly. A star marks what is adsorbed. Each fragment is alone in its cell on a clean face, where a film that grows is crowded and rough. Energies are electronic, with no zero-point energy unless they say so. The slab is Al60Ni30, with its lowest 50 atoms held, in a cell of 1.21 nm² by 25 Å, with a dipole correction. Its k-mesh is 2×2 shifted for structures and 3×3 for energies, which are extrapolated from a Gaussian smearing of 0.2 eV. Each energy had a search for lower electronic states. rev-vdW-DF2's also tested for a magnet, and the other methods have spin only where it found one. Wavenumbers are with the slab held still, so by the reduced mass the stretch of a bond to one of its atoms is too low, by up to about half where that atom is much the lighter. Reactants and products are each at their lowest found, and apart, from runs that aren't among those timed here. Atoms count as bonded within 1.22 times the sum of their covalent radii plus 0.1 Å, and hollows of different stacking aren't told apart.", "search": "The learned potential PET-MAD began 18 scans and 40 guesses with the bonds half made, and refined the lowest, which it also tried at 24 other places. Another learned potential climbed from 32 copies of the lowest tops. DFT tried 2 of the lowest paths, and a lower one may exist. Moves between sites and conformers are taken to be faster than the step. One calculator jumped between all these structures, which is the likely cause of any warning on its trajectory's energy.", "known_errors": ["Against 15 barriers of small molecules on Ru, Rh, Ir and NiAl, derived from measurements (three are those of functionals that match molecular beams, one of them RPBE), the mean absolute error was 0.41 eV (46% of the mean size) in rev-vdW-DF2, 0.50 (55%) in r²SCAN+rVV10, 0.35 (39%) in optB88-vdW and 0.16 (18%) in RPBE. On average rev-vdW-DF2 put the 7 from the gas 0.56 eV (77%) too low, the 5 splittings on the surface 0.29 eV (31%) too low and the 3 recombinations 0.28 eV (22%) too high. In rev-vdW-DF2, 29 differences between them of over 0.2 eV (0.87 on average) were 58% off, and 86% had the right sign. So rev-vdW-DF2 missed our pass mark (0.2 eV and 25%, with differences under 50% off and 85% right in sign). RPBE met it. Trends between faces are barely tested. No measured case had a halogen, a precursor or a large ligand, or was on Mo or a silicide.", "A random 162 steps were searched again on PET-MAD alone, about three times as hard and from another seed. In rev-vdW-DF2 its top was over 0.1 eV lower (about 14% of a typical barrier) in 24, and that much higher in 11. Only 10 of the lower ones were converged saddles that lead to the products, and those were at most 0.5 eV lower.", "As a test of the program alone, VASP made r²SCAN+rVV10 single points on the same structures for 1099 steps of smaller fragments without spin. Its barriers differed from our DFT code's by a mean 0.004 eV (0.6% of their mean size), and by at most 0.03."], "outcome": "The top is a saddle that was converged on DFT's forces, with a negative curvature along its mode. DFT relaxations from its two sides gave the structures before and after it. Those could stop at 0.05 eV/Å, so either may be a shelf and no true minimum.", "top_above_the_reactants_eV": {"rev-vdW-DF2": 0.6, "r²SCAN+rVV10": 0.61, "optB88-vdW": 0.52, "RPBE": 0.57, "range": "0.09 eV, 16% of their mean size (0.09 eV without RPBE)"}, "reaction_energy_eV": {"rev-vdW-DF2": -1.77, "r²SCAN+rVV10": -1.81, "optB88-vdW": -1.84, "RPBE": -1.85, "range": "0.08 eV, 4% of their mean size (0.07 eV without RPBE)", "signs": "agree"}, "rates": {"about": "By transition-state theory, at kT/h over the highest in free energy of the top and the two sides, with no tunnelling, diffusion or count of equivalent paths. Where two fragments meet, a constant is per site, and is to be multiplied by both coverages. The adsorbate's atoms vibrate harmonically on a rigid slab, with imaginary modes and those under 50 cm⁻¹ raised to that, which understates the entropy of what is loosely bound.", "°C": [200, 300, 400], "forward": {"rev-vdW-DF2_zero_point_change_to_the_top_eV": -0.12, "rev-vdW-DF2_prefactor_over_the_top_at_300_°C_per_s": "2.4e+13", "log10_rate_constant_per_s": {"rev-vdW-DF2": [8.2, 9.2, 9.9], "r²SCAN+rVV10": [8.1, 9.1, 9.8], "optB88-vdW": [9.1, 9.9, 10.5], "RPBE": [8.5, 9.4, 10.1], "range": [1.0, 0.8, 0.7], "range_without_RPBE": [1.0, 0.8, 0.7]}}, "backward": {"rev-vdW-DF2_zero_point_change_to_the_top_eV": -0.04, "rev-vdW-DF2_prefactor_over_the_top_at_300_°C_per_s": "3.2e+13", "log10_rate_constant_per_s": {"rev-vdW-DF2": [-11.4, -7.0, -3.9], "r²SCAN+rVV10": [-11.9, -7.4, -4.3], "optB88-vdW": [-11.3, -6.9, -3.8], "RPBE": [-11.9, -7.4, -4.3], "range": [0.6, 0.5, 0.5], "range_without_RPBE": [0.6, 0.5, 0.5]}}}, "in_rev-vdW-DF2": {"apart": {"CH2OH*": "C to 1 Al; O to 1 Al", "CH2*": "C to 2 Al", "OH*": "O to 2 Al"}, "along_the_path": {"before": {"eV_against_the_top_on_the_structures_mesh": -0.59, "parting_C1–O4_Å": 1.51, "bonded": "C to 1 Al; O to 1 Al"}, "top": {"eV_against_the_top_on_the_structures_mesh": 0.0, "parting_C1–O4_Å": 2.18, "bonded": "C to 1 Al; O to 1 Al"}, "after": {"eV_against_the_top_on_the_structures_mesh": -1.98, "parting_C1–O4_Å": 3.23, "bonded": "C to 2 Al; O to 2 Al"}}, "at_the_top": {"bonds_to_the_slab_Å": {"C1–Al(s)": [1.96], "O4–Al(s)": [1.81]}, "own_bonds_Å": {"C1–H2": 1.1, "C1–H3": 1.1, "O4–H5": 0.97}, "bader_charge_e": -1.31, "bader_charges_e": {"C1": -0.62, "H2": 0.04, "H3": 0.01, "O4": -1.28, "H5": 0.54}, "work_function_eV": {"clean": 3.87, "with_it": 3.78}, "moment_of_the_cell_μB": 0.28, "largest_move_of_a_slab_atom_Å": 0.4, "wavenumbers_cm-1": "283i 104 123 126 363 475 512 524 610 700 850 1333 2979 3072 3670", "structure_Å": "C1 0.00 0.00 2.06; H2 0.83 0.28 2.73; H3 -0.90 -0.25 2.64; O4 0.77 -2.04 2.00; H5 0.27 -2.57 2.65; Al(s) -0.03 0.38 0.14; Al(s) 0.63 -2.48 0.24"}}, "run_times": ["a search for a fragment's poses with the learned potential PET-MAD (95 atoms): 250 s on 16 vCPUs (AMD EPYC).", "a search for a step's saddles with the learned potential PET-MAD (95 atoms): 892 s on 16 vCPUs (Intel Xeon).", "rev-vdW-DF2 search for a saddle and its ends in our DFT code, with the learned potential PET-MAD choosing the steps (95 atoms): 1,196 s on 16 vCPUs (Intel Xeon).", "rev-vdW-DF2 relaxation of a slab in our DFT code (90 atoms): 31 s on 16 vCPUs (AMD EPYC).", "rev-vdW-DF2 single point on a slab in our DFT code, with a search for lower electronic states, 3 runs (90 to 95 atoms): 43 to 650 s each on 16 vCPUs (AMD EPYC, Intel Xeon).", "r²SCAN+rVV10 single point on a slab in our DFT code, with a search for lower electronic states, 2 runs (90 to 95 atoms): 135 to 721 s each on 16 vCPUs (AMD EPYC).", "optB88-vdW single point on a slab in our DFT code, with a search for lower electronic states, 2 runs (90 to 95 atoms): 32 to 299 s each on 16 vCPUs (AMD EPYC).", "RPBE single point on a slab in our DFT code, with a search for lower electronic states, 2 runs (90 to 95 atoms): 42 to 352 s each on 16 vCPUs (AMD EPYC, Intel Xeon).", "searches for saddles and their ends with a learned potential, and not DFT (95 atoms): 16 s on one shared H100.", "rev-vdW-DF2 force constants of an adsorbate by finite differences in our DFT code (95 atoms): 524 s on 16 vCPUs (Intel Xeon)."]}